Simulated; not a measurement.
{"formula": "YCrO4", "space_group": "I4_122", "property": "lattice thermal conductivity", "of": {"temperature_K": 300}, "method": {"name": "the phonons' Boltzmann equation with three-phonon, four-phonon and isotope scattering but none by spins, and wave-like tunnelling between branches, on forces from r²SCAN+U", "program": "The DFT code, phono3py 4.13 and FourPhonon 1.3, with our own scripts for the force constants", "known_error": "Our test against measurement left out runs that failed such a check."}, "notes": ["Those differ slightly, which adds to the error of any difference between the runs, and can by itself fail a check.", "The forces are those of the ferromagnetic state that was calculated, at 0 K. Heat that the spins carry is left out, and so is their scattering of phonons. That scattering would lower the lattice's part, above all where the spins are disordered. In our test at 300 K, MnF₂, MnO and MnTe, and NiO and Fe₂O₃ with a U, came out at 0.7 to 1.4 times their measured conductivities, but Cr₂O₃ at 3.4 times.", "Wavevectors q are in the reciprocal axes of the conventional cell.", "The remaining notes are on the crystal's structure and ground state.", "r²SCAN+U can choose the wrong magnetic order, or give one to a crystal that really has none.", "With a U, an order of the d orbitals can distort a crystal far more than it really does."], "caution": "Some of these results are doubtful; see the notes after them.", "values": {"conductivity_W_per_m_K": null}, "structure": {"cell": {"a": 7.114, "c": 6.245}, "sites": [["Y", "4a", 0, 0, 0], ["Cr", "4b", 0, 0, 0.5], ["O", "16g", 0.0049, 0.6829, 0.9237]], "relaxed_in": "r²SCAN+U (U = 1 eV on Cr)", "starting_structure": "a measured one from the Crystallography Open Database"}, "ground_state": {"method": "r²SCAN+U", "program": "dft", "energy_above_hull_meV_per_atom": 0, "magnetic_order": "ferromagnetic"}, "notes_on_the_results": {"notes": ["The conductivity isn't settled, since the fitted force constants miss the harmonic forces by 7.6%, where the limit is 5%. That is a failure of the fit, which in a magnet or a metal can come of the electrons changing their state as the atoms move.", "The fitted force constants miss the cubic forces by 28.1%, where the limit is 25%. That is a failure of the fit, which in a magnet or a metal can come of the electrons changing their state as the atoms move. The solution itself came to 6.78 W/(m K), as a mean over directions. That and the figures below may be far off, and count as no values. The force constants were fitted to the forces in 114 randomly displaced supercells, with Born charges found by perturbation theory with PBEsol+U, on the crystal as relaxed in that, with a U of 2.8 eV on Cr.", "By direction, the solution came to 5.61 W/(m K) in the plane of a and b, and 9.14 along c.", "The heat capacity is 2.39 MJ/(m³ K). In displacements as large as classical thermal motion's, the cubic forces are 16% of the harmonic ones. The strongest bonds set that figure, which says little of a loosely held atom. Over all the modes, most of which carry little heat, the phonons' widths are on average 2.2% of their frequencies. Four-phonon collisions make 8% of the scattering of those that carry the heat.", "Half of the heat is carried by phonons below 83 cm⁻¹, and nine tenths below 200, in a spectrum that reaches 942 and whose widest gap runs from 444 to 723. Half is carried by free paths of over 17 nm, in modes that hold 2.1% of the heat capacity. Half is carried by phonons that are faster than 3.4 km/s, and half by those that live longer than 4.6 ps. These medians follow whichever modes still carry the heat, so more scattering can raise them.", "By frequency, in steps of 50 cm⁻¹ from zero, the shares of the heat are 21, 41, 17, 12, 3, 1 and 2%, with 4% above 350. By branch, counted from the lowest at each wavevector, the first 6 carry 28, 25, 18, 2, 3 and 2%, and the other 30 together 22%.", "These are the 8 modes with the largest shares of the heat on this mesh of 686 wavevectors, each with its number of equivalent wavevectors, its frequency, speed and lifetime, and their joint share: branch 3 at q = (1/7, 0, 1/7), ×8, 76 cm⁻¹, 7.4 km/s, 9.1 ps, 3.9%; branch 3 at q = (1/7, 0, 0), ×4, 49 cm⁻¹, 7.0 km/s, 15 ps, 3.0%; branch 3 at q = (1/7, 1/7, 1/7), ×8, 83 cm⁻¹, 7.0 km/s, 7.9 ps, 2.6%; branch 2 at q = (1/7, 0, 0), ×4, 23 cm⁻¹, 3.3 km/s, 54 ps, 2.5%; branch 3 at q = (0, 0, 1/7), ×2, 65 cm⁻¹, 8.4 km/s, 14 ps, 2.4%; branch 2 at q = (1/7, 0, 1/7), ×8, 46 cm⁻¹, 4.5 km/s, 14 ps, 2.3%; branch 1 at q = (1/7, 0, 1/7), ×8, 29 cm⁻¹, 3.1 km/s, 28 ps, 2.2%; branch 3 at q = (1/7, 1/7, 0), ×4, 58 cm⁻¹, 5.9 km/s, 14 ps, 1.8%. The modes nearest Γ also stand for the longer waves that the mesh misses, so their shares, and those of the lowest frequencies, depend on the mesh.", "It would be 9% higher without four-phonon scattering, the same with one isotope of each element, and 1% higher by relaxation times. Tunnelling between modes gives 7% of it, or 0.49 W/(m K), which is left out of the shares of the heat above. Our own correction for the longest sound waves, which phono3py's mesh samples poorly, gives 10% of the conductivity. In grains of 100 nm, whose walls scatter every phonon, it is 5.28 W/(m K), or 78% as much. Of the heat in those grains, tunnelling aside, half is carried below 96 cm⁻¹ and nine tenths below 236, and the lowest three branches carry 63%. With the bulk crystal's tunnelling, the conductivity within such a grain is 4.35 W/(m K) along a, 4.35 along b and 7.15 along c. Tunnelling isn't calculated again for the mean values without four-phonon scattering, with one isotope of each element and in grains, but is held at 0.49 W/(m K).", "By the fitted force constants, the lowest optical mode at Γ is 93 cm⁻¹, moving the atoms mostly perpendicular to c, with 100% of its kinetic energy on O; and the lowest mode of the waves that double the cell, at the zone-boundary point q = (0, 0, 1), is 62 cm⁻¹, moving the atoms mostly perpendicular to c, with 49% of its kinetic energy on Y, 27% on Cr and 25% on O.", "A separate calculation of its harmonic spectrum, by frozen waves, found no imaginary mode at its own wavevectors.", "The remaining notes are on the crystal's structure and ground state.", "The crystal's structure is within 0.1 Å of space group I4_1/amd.", "The crystal's relaxation began in space group I4_1/amd with 12 atoms in the primitive cell, and didn't keep that symmetry.", "In our tests on oxides of tetravalent or pentavalent Cr, so narrow a gap in r²SCAN with a U was typically a quarter of HSE06's. So it may be several times too narrow, though the only one that we could set against measurement was too wide."]}, "run_times": {"this_property": ["Drawing of randomly displaced supercells: 2 s on 4 vCPUs (Intel Xeon).", "r²SCAN+U single point, 119 runs (spin-polarised): from 57 s (36 atoms, 45 k-points) to 10 min (48 atoms, 50 k-points) on 16 vCPUs, summing to 6.2 h.", "r²SCAN+U single point (36 atoms, 45 k-points, spin-polarised): 13 min on 16 vCPUs (AMD EPYC).", "r²SCAN+U single point, 2 runs (60 atoms, 32 k-points, spin-polarised): 31 to 32 min each on 32 vCPUs (AMD EPYC).", "r²SCAN+U single point, with its SCF unconverged, 2 runs (60 atoms, 32 k-points, spin-polarised): 15 to 16 min each on 16 vCPUs (AMD EPYC).", "PBEsol+U single point, 5 runs (12 atoms, spin-polarised): from 8 s (32 k-points, light settings) to 20 s (256 k-points) on 4 vCPUs (AMD EPYC), summing to 59 s.", "PBEsol+U search for the lowest filling of the orbitals, 2 runs (12 atoms, 3×3×3 k-mesh, spin-polarised, light settings): 7 to 54 s each on 4 vCPUs (AMD EPYC).", "PBEsol+U relaxation (12 atoms, 5×5×5 k-mesh, spin-polarised, 7 steps): 27 s on 4 vCPUs (AMD EPYC).", "PBEsol+U relaxation (12 atoms, 256 k-points, spin-polarised, 2 steps): 11 s on 16 vCPUs (AMD EPYC).", "PBEsol+U single point with band energies (12 atoms, 256 k-points, bands at 97 k-points, spin-polarised): 15 s on 16 vCPUs (AMD EPYC).", "PBEsol+U single point with band energies, 2 runs (12 atoms, 256 k-points, spin-polarised): 19 s (bands at 10 k-points) and 26 s (bands at 40 k-points) on 4 vCPUs (AMD EPYC).", "PBEsol+U DFPT permittivity and Born charges with their ground state (12 atoms, 256 k-points, 256-point k-mesh for the field's response in a reduced basis, 1,280-point k-mesh for the sum of the electric susceptibility, spin-polarised): 4.9 min on 16 vCPUs (AMD EPYC).", "phono3py and FourPhonon, phonon Boltzmann transport with three-phonon scattering and randomly sampled four-phonon processes, after a fit of force constants to given forces (12 atoms, 686 three-phonon q-points): 2.8 min on 16 vCPUs (AMD EPYC).", "Together these used 147 vCPU-hours."]}}